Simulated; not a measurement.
{"formula": "RbBiP2S6", "space_group": "P2_1", "property": "orbital make-up of the electronic states", "method": {"name": "r²SCAN+rVV10, with Löwdin's projections of the states", "program": "our DFT code", "known_error": "In our tests on 61 crystals, our DFT code and VASP agreed within 0.05 eV on a centre and 1 point on a share nine times in ten, but another choice of orbitals often changes a share by 10 to 60% of itself, and typically moves a centre by 0.1 eV, or by 0.3 for an early metal's d and 0.7 for a metal's p."}, "notes": ["Our DFT code projects the states on free atoms' orbitals, made orthogonal by Löwdin's method, and our own script averages over energy, so counts and shares are approximate.", "A shell's centre is the mean energy of the middle 80% of its filled states, over all its element's atoms, and its marks are the means around their 10% and 90% points. Its count includes its share of the bonds, so a formally empty shell has one too.", "Energies are from the valence-band top, and states are counted down to −17 eV. A shell may have gaps between its marks, so its centre is a mean and needn't be a level. Weight in a distant band can pull a mark far out, and the centre too.", "The shares of the highest filled and the lowest empty state are means over any states that are degenerate with them. Those within 0.3 eV can differ, since a flatter band nearby can outweigh that state.", "The rest of the states lies in shells that aren't named, such as most elements' outer s, or in no orbital, as between the atoms. Most metals' empty p shells aren't projected on, so their neighbours' counts and shares take in part of that weight.", "These states are calculated without spin–orbit coupling, which would split Bi 6p and Rb 4p.", "The remaining notes are on the crystal's structure and ground state.", "Without spin–orbit coupling, the gap in r²SCAN+rVV10 of a compound of Pb, Bi or Po can be far wider than the real one, as it is in PbTe and Bi₂Te₃.", "With spin–orbit coupling a gap in r²SCAN+rVV10 is usually too narrow, so it needn't be nearer the real one than the gap without."], "structure": {"cell": {"a": 6.689, "b": 7.351, "c": 10.148, "beta": 92.77}, "sites": [["Rb", "2a", 0.211, 0, 0.0012], ["Bi", "2a", 0.283, 0.2328, 0.4833], ["P", "2a", 0.1836, 0.7047, 0.3298], ["P", "2a", 0.2873, 0.4718, 0.2082], ["S", "2a", 0.0786, 0.2942, 0.7475], ["S", "2a", 0.0761, 0.2805, 0.2407], ["S", "2a", 0.1537, 0.5892, 0.5132], ["S", "2a", 0.3055, 0.5459, 0.0226], ["S", "2a", 0.4099, 0.8926, 0.3304], ["S", "2a", 0.4565, 0.89, 0.6881]], "relaxed_in": "r²SCAN+rVV10", "starting_structure": "a guess, made by putting other elements into another crystal's structure, and relaxing or resizing it with learned potentials"}, "values": {"filled_shells": {"Rb 4p": {"electrons_per_atom": 6.0, "centre_eV": -9.55, "lower_mark_eV": -9.6, "upper_mark_eV": -9.5}, "Bi 6s": {"electrons_per_atom": 2.0, "centre_eV": -9.84, "lower_mark_eV": -12.5, "upper_mark_eV": -3.7}, "Bi 6p": {"electrons_per_atom": 2.1, "centre_eV": null, "lower_mark_eV": null, "upper_mark_eV": -1.6}, "P 3p": {"electrons_per_atom": 2.9, "centre_eV": null, "lower_mark_eV": null, "upper_mark_eV": -2.4}, "S 3p": {"electrons_per_atom": 4.6, "centre_eV": -2.02, "lower_mark_eV": -5.8, "upper_mark_eV": -0.3}}, "shares_within_0.3_eV_of_the_valence_band_top_percent": {"S 3p": 92, "P 3p": 2, "Bi 6s": 1, "Bi 6p": 1, "the rest": 4}, "shares_within_0.3_eV_of_the_conduction_band_bottom_percent": {"Bi 6p": 52, "S 3p": 27, "P 3p": 7, "the rest": 15}, "shares_of_the_highest_filled_state_percent": {"S 3p": 92, "P 3p": 3, "Bi 6p": 1, "the rest": 3}, "shares_of_the_lowest_empty_state_percent": {"Bi 6p": 49, "S 3p": 25, "P 3p": 10, "the rest": 16}}, "ground_state": {"method": "r²SCAN+rVV10", "program": "our DFT code", "energy_above_hull_meV_per_atom": 0, "magnetic_order": "none"}, "notes_on_the_results": {"notes": ["Part of Bi 6p lies far down, among the s bands, which pull its lower mark down to −10.8 eV, and can pull its centre too, which comes out at −3.76 eV, so neither is given as a value.", "Part of P 3p lies far down, among the s bands, which pull its lower mark down to −12.9 eV, and can pull its centre too, which comes out at −6.82 eV, so neither is given as a value.", "The highest energy at which Rb 4p holds most of the states is −9.42 eV, and the next band begins 0.45 eV above that."]}, "run_times": {"this_property": ["Our DFT code, r²SCAN+rVV10 single point with density of states (20 atoms, 48 k-points, 432-point k-mesh for the density of states): 2.5 min on 16 vCPUs (Intel Xeon)."]}}